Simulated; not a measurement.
{"formula": "Pd2SnTe", "space_group": "P-6m2", "property": "plasma frequency and Fermi velocity", "method": {"name": "r²SCAN", "program": "The DFT code and BoltzTraP2 26.3.1", "known_error": "In our tests on 28 metals, its plasma frequencies missed the measured ones by 13% in the median and were mostly too high, most of all in the magnets Fe and FeSn, at 1.7 and 2.6 times the measured."}, "notes": ["BoltzTraP2 interpolated the bands from 210 irreducible k-points. The sums over the Fermi surface are at 300 K, without spin–orbit coupling. The plasma frequency is Drude's, unscreened. All electrons are taken to have one mean free path λ, which isn't calculated. Correlations that make electrons heavier are left out."], "values": {"plasma_frequency_eV": 4.93, "rms_fermi_velocity_1e5_m_per_s": 7.58, "resistivity_times_mean_free_path_1e-16_ohm_m2": 16.3, "lowest_plasma_frequency_eV": 4.48, "highest_plasma_frequency_eV": 5.14, "resistivity_times_mean_free_path_along_best_axis_1e-16_ohm_m2": 15.2, "resistivity_times_mean_free_path_along_worst_axis_1e-16_ohm_m2": 18.9}, "structure": {"cell": {"a": 4.108, "c": 5.726}, "sites": [["Pd", "2g", 0, 0, 0.2429], ["Sn", "1c", "1/3", "2/3", 0], ["Te", "1f", "2/3", "1/3", 0.5]], "relaxed_in": "r²SCAN", "starting_structure": "a calculated one, made by putting other elements into a structure from the Materials Project or the Crystallography Open Database and relaxing it with the learned potential PET-OMat"}, "ground_state": {"method": "r²SCAN", "program": "dft", "energy_above_hull_meV_per_atom": 6, "magnetic_order": "none"}, "notes_on_the_results": {"notes": ["The plasma frequency is 5.14 eV in the ab plane and 4.48 along c, with a root mean square of 4.93. On their own k-mesh, these sums have 0.34 states per eV and atom at the Fermi level.", "The resistivity times λ is 15.2 × 10⁻¹⁶ Ω m² in the ab plane and 18.9 along c, with a harmonic mean of 16.3."]}, "run_times": {"this_property": ["r²SCAN single point with band energies, 3 runs (4 atoms, 700 k-points): from 13 s (bands at 80 k-points) to 31 s (bands at 320 k-points) on 4 vCPUs (AMD EPYC), summing to 63 s.", "BoltzTraP2, band interpolation and Boltzmann transport, 2 runs (4 atoms, 4 bands): 11 s (210 irreducible k-points) and 12 s (80 irreducible k-points) on 4 vCPUs (AMD EPYC).", "Together these used 5.7 vCPU-minutes."]}}